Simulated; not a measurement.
{"formula": "BaTiO3", "space_group": "C222_1", "property": "point defect", "of": {"defect": "Cr on Ti's site", "site": ["Ti", "8c", 0.0237, 0.3314, 0.8461]}, "method": {"name": "r²SCAN supercell at one k-point, searched from several starting structures in PBEsol, corrected for its size, and set against HSE06's band edges", "program": "VASP 6.6.1, with our DFT code for the band edges and the permittivity, and pydefect 0.10.1 for the correction", "known_error": "Twenty-nine levels of Ti to Cu, nearly all in tetrahedral semiconductors, were 0.2 eV from measured ones on average, but both in gaps of over 3.5 eV were 0.8 too high; formation energies were 0.5 eV off for Schottky and Frenkel pairs, nearly all in halides, and a like calculation of neutral oxygen vacancies was 0.8 eV off."}, "notes": ["Charges from +2 to −2 were calculated, in a supercell of 90 atoms whose images lie 9.9 Å apart. There, at one mean-value k-point, away from Γ, VASP relaxed 28 defect structures with PBEsol, and then, with r²SCAN, the best at each charge that the defect held. A relaxation stops, often at its first step in the second functional, once it is predicted to gain under 4 meV more in the first or 8 meV in the second, and that gain is counted. One that runs out of steps may have up to 50 meV left. The size correction (after Kumagai and Oba) uses a static permittivity taken as 29 to over 200 by axis. In our DFT code's perturbation theory with r²SCAN a polar vibration is too near zero in frequency to fix the permittivity, and that vibration is taken as real and very soft. Of two sites it is on the one that is lowest at a charge of +2, by 0.46 eV in PBEsol. Its other charges were started only there, and on another site its levels may differ.", "Where Cr has a partly filled d or f shell, its levels are less sure, since r²SCAN misplaces such a shell.", "Only the nearest neighbours are listed, so longer bonds may be left out.", "The remaining notes are on the crystal's structure and ground state.", "The crystal lies 6 meV per atom above another structure of this formula, a measured one (COD 9016624) in space group R3m.", "A real form can lie above another if it is made at high pressure or temperature. DFT can also misrank two forms, as r²SCAN puts rutile above anatase, and hcp Co above bcc.", "The gap in r²SCAN is typically 20 to 30% too narrow, by our tests."], "caution": "Some of these results are doubtful; see the notes after them.", "values": {"stable_charges": null, "transition_levels": null, "formation_energy_with_fermi_level_at_valence_band_top_eV": null, "formation_energy_with_fermi_level_in_mid_gap_eV": null}, "structure": {"cell": {"a": 5.764, "b": 9.914, "c": 13.987}, "sites": [["Ba", "4b", 0, 0.0009, 0.25], ["Ba", "8c", 0.0146, 0.3343, 0.0966], ["Ti", "4a", 0.0271, 0, 0], ["Ti", "8c", 0.0237, 0.3314, 0.8461], ["O", "4b", 0, 0.5208, 0.25], ["O", "8c", 0.0004, 0.1644, 0.9196], ["O", "8c", 0.2244, 0.2557, 0.7532], ["O", "8c", 0.2473, 0.0822, 0.0806], ["O", "8c", 0.2489, 0.0844, 0.4191]], "relaxed_in": "r²SCAN", "starting_structure": "a calculated one from the Materials Project"}, "ground_state": {"method": "r²SCAN", "program": "our DFT code", "energy_above_hull_meV_per_atom": 6, "magnetic_order": "none"}, "notes_on_the_results": {"notes": ["The band edges are HSE06's, by our DFT code, 3.6 eV apart. Aligned by the mean electrostatic potential, HSE06's valence-band top lies 0.72 eV below r²SCAN's, and its conduction-band bottom 0.42 eV above r²SCAN's, whose gap is 2.47 eV with the supercell's settings. Unless it is said below, a deep level stays put while those edges move, so its depth changes by that edge's shift.", "The defect's levels aren't settled, since at a charge of −2 a run didn't finish or didn't settle.", "The study goes on without counting those runs of the defect, so none of the numbers below is settled. That leaves no calculated state at a charge of −2, though one there may be stable. It may lie far lower, so any formation energy below may be far too high, and any charge beyond those that were calculated is a guess. As the Fermi level rises through the gap, the defect's charge goes from +2 to +1, then 0, then −1. (+2/+1) lies 1.42 eV above the valence-band top and 2.18 eV below the conduction-band bottom. (+1/0) lies 1.57 eV above the valence-band top and 2.03 eV below the conduction-band bottom. (0/−1) lies 1.76 eV above the valence-band top and 1.84 eV below the conduction-band bottom.", "At a charge of +2, it has 6 O at 1.69 to 2.23 Å, where Ti had 6 O at 1.86 to 2.13 Å. At a charge of +1, with one unpaired electron and 81% of the atoms' spin on one Cr, it has 6 O at 1.73 to 2.16 Å, where Ti had 6 O at 1.86 to 2.13 Å. At a charge of 0, with two unpaired electrons and 91% of the atoms' spin on one Cr, it has 6 O at 1.84 to 2.04 Å, where Ti had 6 O at 1.86 to 2.13 Å. At a charge of −1, with three unpaired electrons and 93% of the atoms' spin on one Cr, it has 6 O at 1.97 to 2.03 Å, where Ti had 6 O at 1.86 to 2.13 Å.", "Formation energy, not settled: 0.06 eV with the Fermi level in mid-gap (−2.89 eV at the valence-band top and −1.74 eV at the conduction-band bottom), under the conditions of growth that favour the defect most, with chemical potentials, counted from the elements at 0 K, of −2.72 eV for Cr and −6.26 eV for Ti, in equilibrium with solid Cr₂O₃ from the Materials Project, solid Ba₅Cr₅O₁₄ from the Materials Project and solid Ba₃Cr₂O₈ from the Materials Project. Where the energy is below zero, the defect would form until it had moved the Fermi level.", "At a charge of 0 the defect can capture an electron from the conduction-band bottom, which frees 1.84 eV. Its luminescence isn't settled, since its levels aren't, so these numbers are only for information. The atoms then move, by 2.2 amu^½ Å in mass-weighted distance, and give 0.99 eV to phonons, so the emission peaks at 0.86 eV. Of that relaxation, 0.32 eV is the correction for the cell's size, mostly for the ions' polarisation beyond it. The motion and its forces are only those within the cell. By the forces that set off that motion, the phonons' mean energy is 66 meV, and so the Huang–Rhys factor is 15. That makes the band 0.60 eV wide at half its height in the cold, and 0.65 eV at 300 K. The two states' parabolas cross 0.19 eV up, which is the classical barrier to capture without light. Any error in HSE06's gap passes into these energies."]}, "run_times": {"this_property": ["Our DFT code, r²SCAN single point (30 atoms, 24 k-points): 22 s on 4 vCPUs (AMD EPYC).", "Our DFT code, HSE06 single point (30 atoms, 32 k-points): 3.1 min on 16 vCPUs (AMD EPYC).", "Our DFT code, r²SCAN single point with band energies (30 atoms, 75 k-points, bands at 4 k-points): 14 s on 16 vCPUs (AMD EPYC).", "Our DFT code, r²SCAN DFPT Γ-point phonons, permittivity and Born charges with their ground state (30 atoms, 48 k-points, further k-points of its own for the field's response): 2.5 min on 16 vCPUs (AMD EPYC).", "Our DFT code, r²SCAN DFPT Γ-point phonons with their ground state (30 atoms, 192 k-points): 8.7 min on 16 vCPUs (AMD EPYC).", "pydefect, finite-size charge corrections, 27 runs: 2 to 5 s each on 4 vCPUs, summing to 91 s.", "Its runs, timed or not, include those on the perfect crystal, and any on an element, but not those behind its hull of competing phases."]}}